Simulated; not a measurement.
{"formula": "CsRb2PuCl8", "space_group": "P2/m", "property": "relaxed structure and formation energy", "method": {"name": "r²SCAN+rVV10", "program": "dft", "known_error": "On compounds of Pa to Cm in our tests, with or without rVV10, it missed over 50 measured formation enthalpies by 0.07 to 0.08 eV per atom and 147 volumes by 2.2% on average."}, "notes": ["A learned potential took the relaxation's first steps, and DFT finished it. No distortion of lower symmetry was looked for, except any that an order of spins or orbitals brings, so the crystal may be unstable against one.", "The hull is built from a list of measured and predicted phases of these elements, in the same method. Most of those were relaxed by a learned potential and then loosely by DFT, which in a few left the potential's cell as it was.", "In our tests the cohesive energies of Th to Cm missed by up to 1 eV per atom.", "The density takes Pu's mass number as 244.", "A label such as Cl1 counts that element's sites, in the structure's order.", "The formation energy is relative to bcc Cs, bcc Rb, distorted δ-Pu (not its usual form, antiferromagnetic in r²SCAN+rVV10, unlike the real metal) and Cl₂ molecules.", "Our list of phases has no other structure of this formula, so none was compared.", "A partly filled 5f shell has several states in r²SCAN, and a calculation can end in one that is up to 0.1 eV per atom above the lowest, with another gap and another ranking of the magnetic orders.", "The moments on plutonium are the spins alone, without the orbital moment, which opposes the spin and is usually as large or larger. The real moments on plutonium, and their order, may be quite different, or they may vanish.", "Plutonium has no stable isotope, so this crystal is radioactive.", "Its gap is called direct or indirect in the zone of the magnetic cell, which is twice as large as the crystal's primitive cell and folds its bands. r²SCAN puts the filled 5f levels of plutonium too high and the empty ones too low, so the real gap may be much wider than r²SCAN's, as it was by 1.5 to 2 eV in our tests of three dioxides.", "r²SCAN+rVV10 can choose the wrong magnetic order, or give one to a crystal that really has none."], "caution": "Some of these results are doubtful; see the notes after them.", "values": {"formation_energy_eV_per_atom": -2.037, "energy_above_hull_meV_per_atom": 112, "cohesive_energy_eV_per_atom": 3.42, "band_gap_eV": 0.77, "gap_is_direct": true, "least_direct_gap_eV": 0.77, "density_g_per_cm3": 3.2, "volume_Å3_per_atom": 36.01, "magnetic_order": "antiferromagnetic", "kind_of_order_is_decided_in_this_method": false, "net_moment_μB_per_formula_unit": 0.0, "dimensions_of_bonding": 3, "is_polar": false, "nearest_neighbours_Å": {"Pu–Cl": 2.59, "Cl–Cl": 2.62, "Rb–Cl": 3.17, "Cs–Cl": 3.45}, "neighbours": {"Cs": "8 Cl (2 at 3.45, 4 at 3.54 and 2 at 3.56 Å)", "Rb": "6 Cl (2 at 3.17, 2 at 3.29 and 2 at 3.31 Å)", "Pu": "6 Cl (2 at 2.59 and 4 at 2.61 Å) [PuCl₆ octahedron, angles 86 to 94°]", "Cl1": "1 Cl at 2.62 Å, 2 Rb at 3.31 Å and 2 Cs at 3.45 and 3.56 Å", "Cl2": "1 Pu at 2.59 Å and 2 Rb at 3.17 Å", "Cl3": "1 Pu at 2.61 Å, 1 Rb at 3.29 Å and 1 Cs at 3.54 Å"}, "lowest_mixture_of_other_formulas": [{"formula": "Cs2PuCl6", "space_group": "P-3m1", "share_of_atoms": 0.375, "formation_energy_eV_per_atom": -2.354, "structure_is_from": "the Materials Project"}, {"formula": "Rb2PuCl6", "space_group": "P6_3mc", "share_of_atoms": 0.375, "formation_energy_eV_per_atom": -2.293, "structure_is_from": "the Materials Project"}, {"formula": "RbCl3", "space_group": "Pnma", "share_of_atoms": 0.167, "formation_energy_eV_per_atom": -1.3, "structure_is_by_analogy": true}, {"formula": "RbCl", "space_group": "Pm-3m", "share_of_atoms": 0.083, "formation_energy_eV_per_atom": -2.282, "structure_is_from": "the Materials Project"}], "energy_above_that_mixture_meV_per_atom": 112}, "structure": {"cell": {"a": 6.508, "b": 9.882, "c": 6.746, "beta": 95.08}, "sites": [["Cs", "1a", 0, 0, 0], ["Rb", "2l", 0.5, 0.2623, 0.5], ["Pu", "1b", 0, 0.5, 0], ["Cl", "2m", 0.4912, 0, 0.8052], ["Cl", "2n", 0.3569, 0.5, 0.2037], ["Cl", "4o", 0.1011, 0.3082, 0.7607]], "relaxed_in": "r²SCAN+rVV10", "before_relaxation": {"source": "a calculated one from the Alexandria database", "space_group": "P2/m", "cell": {"a": 6.563, "b": 10.433, "c": 6.912, "beta": 96.43}, "sites": [["Cs", "1a", 0, 0, 0], ["Rb", "2l", 0.5, 0.2567, 0.5], ["Pu", "1b", 0, 0.5, 0], ["Cl", "2m", 0.4956, 0, 0.7625], ["Cl", "2n", 0.3525, 0.5, 0.2016], ["Cl", "4o", 0.1063, 0.3207, 0.7761]]}}, "notes_on_the_results": {"notes": ["The RbCl in the mixture lies 5 meV per atom below its usual form, which is in space group Fm-3m (COD 9009736).", "The magnetic order is undecided, since the lowest states are too close to rank with confidence.", "The gap depends on the order: in r²SCAN+rVV10 and on the same k-points, another state, with a net moment of 4.0 μB per formula unit, has a gap that is 0.08 eV narrower.", "Its bands and formation energy have no values with spin–orbit coupling, since the run with it ended with other moments than the run without, which may or may not be the coupling's doing. In r²SCAN+rVV10 their gaps are 0.64 eV with it and 0.77 eV without it, on their own k-mesh."]}, "run_times": {"relaxation_and_ground_state": ["The learned potential PET-OMat, first guess at the structure, which DFT may not use (12 atoms): 8 s on 4 vCPUs (AMD EPYC).", "r²SCAN+rVV10 single point, 25 runs (spin-polarised): from 2.1 min (12 atoms, 32 k-points, light settings) to 15 min (24 atoms, 48 k-points) on 4 vCPUs, summing to 2.3 h.", "r²SCAN+rVV10 single point, 13 runs (spin-polarised): from 21 s (12 atoms, 60 k-points, light settings) to 58 s (24 atoms, 24 k-points, light settings) on 16 vCPUs (AMD EPYC), summing to 7.0 min.", "r²SCAN+rVV10 relaxation, 3 runs (spin-polarised): from 47 s (12 atoms, 96 k-points, 2 steps) to 6.0 min (12 atoms, 90 k-points, 19 steps) on 16 vCPUs (AMD EPYC), summing to 10 min.", "r²SCAN+rVV10 single point with band energies, 3 runs (24 atoms, spin-polarised): from 47 s (16 k-points, bands at 12 k-points) to 78 s (48 k-points, bands at 10 k-points) on 16 vCPUs (AMD EPYC), summing to 3.2 min.", "r²SCAN+rVV10+SOC single point with band energies, 2 runs (24 atoms, 16 k-points): 15 min (bands at 12 k-points) and 41 min (with a search for the band edges over many further k-points) on 16 vCPUs (AMD EPYC).", "Together these used 30 vCPU-hours."]}}